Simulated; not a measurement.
{"material": "amorphous B₅₃Si₃₂C₁₅ at 2.195 g/cm³", "family": "covalent amorphous films", "design": {"base": "B", "second": "Si", "second_percent": 32, "third": "C", "third_percent": 15, "fourth": null, "fourth_percent": 0, "packing": 89}, "nominal_atomic_percent": {"B": 53.0, "C": 15.0, "Si": 32.0}, "method": "One cell of this glass, which learned potentials quenched from the melt and DFT then relaxed. One cell's values scatter about the glass's. Springs hindered gas molecules from forming while it was hot, and where there is Si they also hinder any O from bonding to C or H. The density is an input. So fast a quench leaves far more dangling bonds than a real film has, and the composition may really crystallise or unmix. VASP then calculated the cells in r²SCAN+rVV10 at one k-point, without spin. A cell counts as relaxed if no force is over 0.15 eV/Å. A learned potential proposes how the ions follow a strain or a field, and directions in which it slides are pinned. That can leave one cell's modulus a fifth too high. The moduli are Voigt's averages, an upper bound. Neighbours are counted within 0.4 Å of the sum of their covalent radii but not across four-membered rings, and their means are over the atoms other than hydrogen. The mean bond length averages each kind of bond's median, and leaves out bonds to hydrogen. The formation energy is from the elements' crystals and molecules, whose runs had their own cutoff and k-meshes, with no correction. The electrons' responses are plain r²SCAN's. The spectrum is of independent electrons on a finer mesh, with the empty bands raised by HSE06's shift. The index is at 633 nm, from ε∞ in a finite field, with that spectrum's dispersion. A defect's absorption can pull a cell's index below √ε∞.", "check_against_measurements": {"summary": "Against measurements on deposited films, at their measured densities, this method's mean error, and its root-mean-square error in a change, were: Young's modulus 15% high and 31% (9 cases, and 4 with no value); index 31% high and 76% (10 cases, and 7 with no value); dielectric constant κ 4% low and 23% (13 cases, and 1 with no value). Over amorphous materials of all sorts, they were 1% high and 2% for 50 bond lengths, and 1% high and 13% for 53 coordination numbers. The index did no better than predicting no change. No formation energy or thermal conductivity was compared.", "properties": {"Young's modulus": {"bar": "missed, with an error in a change of 31%, against a bar of 22% and 143% for predicting no change", "least_change_taken_as_resolved": "37%"}, "dielectric constant κ": {"bar": "missed, with an error in a change of 23%, against a bar of 15% and 40% for predicting no change", "least_change_taken_as_resolved": "27%"}, "mean bond length": {"bar": "missed, with an error in a change of 2.7% among films, against a bar of 2% and 22% for predicting no change", "least_change_taken_as_resolved": "4%"}, "mean coordination number": {"bar": "missed, with an error in a change of 13% (15% among films), against a bar of 10% and 69% for predicting no change", "least_change_taken_as_resolved": "17%"}}, "failed": {"refractive index": "an error in a change of 76%, against a bar of 3.5% and 18% for predicting no change"}}, "atoms_in_the_cell": {"B": 54, "C": 15, "Si": 33}, "density_g_per_cm3": 2.195, "youngs_modulus_gpa": 152.951, "mean_coordination": 4.471, "mean_bond_length_angstrom": 1.916, "formation_energy_ev_per_atom": 0.411, "pressure_gpa": -3.864, "bulk_modulus_gpa": 98.317, "shear_modulus_gpa": 61.638, "hse06_gap_between_levels_at_gamma_ev": 0.295, "failures": ["It gave no response to a field. Its gap in r²SCAN is under 0.25 eV, which is too narrow for a finite field."], "structure_from_the_learned_potential": {"cubic_cell_side_angstrom": 10.855, "positions_angstrom": {"B": [[0.044, 7.757, 7.6], [9.171, 4.18, 2.55], [9.815, 3.45, 4.02], [5.063, 5.517, 0.839], [0.652, 0.201, 5.845], [5.139, 7.321, 0.388], [9.473, 3.789, 10.057], [6.395, 2.916, 9.018], [7.026, 7.633, 6.527], [0.89, 10.317, 4.325], [2.675, 2.671, 9.195], [7.532, 3.638, 2.075], [6.761, 7.666, 9.384], [7.686, 6.161, 8.855], [9.184, 1.294, 1.891], [7.911, 0.279, 1.545], [9.213, 0.889, 5.046], [7.828, 9.119, 7.102], [2.164, 0.466, 3.565], [9.916, 7.935, 10.176], [6.874, 9.891, 1.283], [4.946, 5.24, 4.709], [1.457, 10.128, 2.767], [8.347, 7.635, 9.773], [9.406, 0.333, 0.5], [8.675, 6.886, 6.076], [10.115, 2.667, 2.445], [0.314, 9.11, 3.381], [6.369, 6.433, 1.579], [10.55, 7.908, 2.521], [6.506, 6.59, 3.3], [8.159, 4.284, 3.915], [9.118, 5.864, 7.589], [1.882, 1.937, 7.826], [6.686, 4.757, 1.034], [1.484, 6.88, 9.647], [6.261, 6.775, 7.934], [5.769, 2.809, 7.268], [8.479, 2.714, 4.883], [7.457, 5.903, 7.014], [5.633, 9.915, 4.2], [7.679, 9.152, 8.927], [2.49, 5.333, 0.848], [3.085, 1.691, 4.192], [7.23, 1.629, 9.571], [9.268, 1.695, 3.599], [1.162, 8.8, 1.786], [1.685, 0.083, 7.226], [2.75, 8.841, 1.089], [7.627, 1.849, 2.335], [0.084, 7.935, 0.808], [8.917, 2.03, 6.359], [4.186, 6.275, 10.146], [6.382, 8.576, 7.928]], "C": [[0.311, 3.868, 4.944], [2.663, 6.136, 10.352], [10.318, 1.202, 6.245], [0.133, 6.877, 10.483], [7.063, 3.395, 4.615], [4.381, 2.269, 3.33], [9.713, 5.509, 2.0], [10.152, 6.79, 6.668], [3.752, 5.214, 1.792], [1.25, 4.425, 0.703], [5.124, 6.671, 4.172], [4.157, 8.296, 1.417], [9.703, 6.64, 2.76], [6.129, 0.371, 4.861], [1.521, 7.622, 8.156]], "Si": [[2.931, 1.346, 6.196], [7.165, 8.006, 0.639], [0.376, 2.859, 6.628], [2.509, 1.535, 0.098], [3.888, 4.102, 3.33], [0.558, 5.506, 5.959], [5.082, 9.837, 2.176], [7.529, 10.71, 10.313], [10.452, 5.197, 0.32], [10.701, 9.81, 10.841], [10.222, 4.283, 8.289], [6.235, 4.351, 6.037], [7.724, 10.706, 5.792], [1.047, 2.809, 1.538], [2.433, 6.363, 7.104], [6.204, 1.958, 3.77], [2.187, 10.102, 10.428], [7.428, 1.755, 7.628], [4.691, 9.406, 7.273], [3.731, 0.981, 2.143], [8.364, 6.364, 4.116], [2.493, 9.356, 8.184], [10.704, 0.6, 8.043], [9.697, 9.216, 8.347], [7.53, 4.424, 10.001], [4.495, 5.847, 8.218], [4.455, 3.496, 8.628], [1.742, 3.272, 3.827], [4.388, 6.819, 2.484], [9.404, 1.79, 9.925], [1.736, 4.388, 9.735], [5.26, 0.811, 6.513], [5.611, 8.164, 5.198]]}}, "structure_relaxed_by_dft": {"cubic_cell_side_angstrom": 10.855, "positions_angstrom": {"B": [[0.017, 7.705, 7.629], [9.135, 4.183, 2.518], [9.862, 3.455, 3.97], [5.02, 5.569, 0.875], [0.716, 0.23, 5.822], [5.089, 7.347, 0.568], [9.415, 3.792, 9.9], [6.462, 2.813, 8.93], [6.995, 7.675, 6.514], [0.945, 10.318, 4.314], [2.791, 2.731, 9.225], [7.452, 3.668, 2.035], [6.769, 7.696, 9.354], [7.596, 6.15, 8.806], [9.24, 1.275, 1.87], [7.972, 0.263, 1.521], [9.195, 0.998, 5.165], [7.828, 9.108, 7.093], [2.302, 0.311, 3.549], [9.885, 7.901, 10.071], [6.885, 9.912, 1.302], [4.916, 5.251, 4.736], [1.674, 9.859, 2.894], [8.323, 7.591, 9.733], [9.437, 0.295, 0.502], [8.612, 6.887, 6.024], [10.164, 2.618, 2.468], [0.35, 9.047, 3.414], [6.316, 6.506, 1.618], [10.555, 7.828, 2.546], [6.433, 6.669, 3.324], [8.102, 4.357, 3.875], [8.985, 5.775, 7.444], [1.967, 2.092, 7.781], [6.608, 4.763, 1.035], [1.483, 6.903, 9.681], [6.202, 6.836, 7.901], [5.863, 2.706, 7.252], [8.516, 2.809, 4.919], [7.353, 5.942, 6.973], [5.658, 9.938, 4.181], [7.71, 9.163, 8.884], [2.452, 5.421, 0.929], [3.11, 1.648, 4.11], [7.389, 1.606, 9.521], [9.269, 1.738, 3.651], [1.163, 8.553, 1.968], [1.73, 0.09, 7.23], [2.681, 8.854, 1.162], [7.721, 1.88, 2.368], [0.226, 7.846, 0.782], [9.143, 2.41, 6.437], [4.161, 6.284, 10.201], [6.356, 8.631, 7.931]], "C": [[0.355, 3.902, 4.858], [2.679, 6.304, 10.511], [10.371, 1.22, 6.234], [0.095, 6.867, 10.454], [7.084, 3.454, 4.663], [4.449, 2.277, 3.307], [9.646, 5.485, 1.868], [10.092, 6.731, 6.705], [3.711, 5.25, 1.86], [1.257, 4.454, 0.659], [5.041, 6.714, 4.238], [4.116, 8.341, 1.504], [9.607, 6.631, 2.631], [6.165, 0.386, 4.878], [1.503, 7.62, 8.197]], "Si": [[2.949, 1.342, 6.176], [7.103, 8.015, 0.565], [0.472, 2.888, 6.584], [2.522, 1.544, 0.079], [3.914, 4.113, 3.342], [0.439, 5.359, 6.097], [5.113, 9.868, 2.197], [7.614, 10.687, 10.322], [10.448, 5.155, 0.196], [10.671, 9.743, 10.756], [9.632, 3.937, 7.88], [6.201, 4.386, 6.055], [7.715, 10.752, 5.913], [1.078, 2.825, 1.523], [2.225, 5.984, 7.553], [6.264, 1.98, 3.812], [2.172, 10.076, 10.46], [7.597, 1.714, 7.555], [4.671, 9.425, 7.274], [3.803, 1.009, 2.083], [8.306, 6.425, 4.042], [2.502, 9.325, 8.201], [10.76, 0.559, 8.025], [9.716, 9.226, 8.333], [7.432, 4.466, 9.987], [4.502, 5.859, 8.277], [4.545, 3.52, 8.554], [1.807, 3.295, 3.795], [4.31, 6.843, 2.568], [9.494, 1.766, 9.872], [2.003, 4.523, 9.72], [5.215, 0.822, 6.481], [5.549, 8.223, 5.242]]}}, "run_times": ["melt and quenches on learned NEPs in LAMMPS, and an anneal on PET-MAD-S 1.6, 6 runs (98 to 102 atoms): 2,317 to 2,646 s each on 4 vCPUs (Intel Xeon).", "r²SCAN+rVV10 relaxation in VASP, 6 runs (98 to 102 atoms): 474 to 782 s each on 16 vCPUs (AMD EPYC, Intel Xeon).", "r²SCAN response to a field in VASP, with no result, 3 runs: 38 to 4,507 s each on 16 vCPUs (AMD EPYC, Intel Xeon).", "r²SCAN+rVV10 elastic constants in VASP, 6 runs (98 to 102 atoms): 626 to 1,416 s each on 16 vCPUs (AMD EPYC, Intel Xeon).", "HSE06 levels in VASP, 4 runs (98 to 102 atoms): 59 to 146 s each on 16 vCPUs (AMD EPYC, Intel Xeon).", "r²SCAN optical spectrum in VASP, 4 runs (98 to 102 atoms): 298 to 401 s each on 16 vCPUs (AMD EPYC, Intel Xeon).", "r²SCAN response to a field in VASP (102 atoms): 986 s on 16 vCPUs (Intel Xeon).", "r²SCAN+rVV10 force constants in VASP (102 atoms): 635 s on 16 vCPUs (AMD EPYC)."]}